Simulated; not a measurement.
{"formula": "CuHPO4", "space_group": "R-3", "property": "dielectric response", "method": {"name": "r²SCAN finite displacements for the vibrations and the Born charges, by forces and Berry phases, and HSE06 perturbation theory for the electronic permittivity, at 0 K, in its magnetic order", "program": "dft", "known_error": "In our tests of this method on magnetic insulators in which HSE06 gave a value, most of them with a U, the electronic permittivity was typically 5% from the measured one (12 crystals, whose mean errors reached 10%), and the static one typically 7% (15, many measured at room temperature, whose mean errors reached 21%), but no tested crystal was molecular or hydrogen-bonded."}, "notes": ["Perturbation theory here doesn't take r²SCAN with spin, so the electronic permittivity is HSE06's, on the same structure.", "Harmonic stretches of bonds to H lie several per cent above the real ones.", "Any group that turns in the real crystal, and would add to the static permittivity, is held here in one orientation.", "The indices and the reflectance, at normal incidence, hold well below the gap and above the vibrations, and the polarisability is by Clausius and Mossotti's relation. A single permittivity is a mean over directions, and the single index and the reflectance follow from the mean electronic permittivity. The principal indices are listed lowest first, and the birefringence is their spread.", "Tensors have x along a and y in the plane of a and b, and a Born tensor is that of the atom at its site's listed position, with a row for each direction of the field. An element's sites are numbered in the structure's order.", "The listed frequencies are harmonic, at Γ and transverse, with each degenerate set given once. Stability away from Γ wasn't calculated.", "The remaining notes are on the crystal's structure and ground state.", "r²SCAN can choose the wrong magnetic order, or give one to a crystal that really has none."], "caution": "The crystal's structure or ground state is in some doubt; see the notes after the results.", "values": {"static_permittivity": 4.76, "electronic_permittivity": 2.59, "ionic_permittivity": 2.18, "refractive_index": 1.61, "principal_refractive_indices": [1.599, 1.599, 1.625], "birefringence": 0.026, "reflectance_below_the_gap": 0.054, "electronic_polarisability_Å3_per_formula_unit": 6.81, "static_permittivity_tensor": [[4.9, 0, 0], [0, 4.9, 0], [0, 0, 4.5]], "electronic_permittivity_tensor": [[2.56, 0, 0], [0, 2.56, 0], [0, 0, 2.64]], "born_charges_e": [{"site": "Cu", "mean": 1.98, "tensor": [[2.19, 0.4, 0.2], [0.45, 1.5, -0.24], [0.24, -0.35, 2.26]]}, {"site": "H", "mean": 0.72, "tensor": [[1.07, 0.45, 0.14], [0.59, 0.73, 0.15], [0.07, 0.12, 0.37]]}, {"site": "P", "mean": 3.54, "tensor": [[3.41, -0.51, -0.25], [-1.16, 3.85, 0.48], [-0.36, -1.07, 3.37]]}, {"site": "O1", "mean": -1.6, "tensor": [[-0.98, 0, 0.11], [-0.05, -2.37, 0.3], [0.37, 0.89, -1.43]]}, {"site": "O2", "mean": -1.67, "tensor": [[-1.88, 0.84, 0.17], [1.16, -1.89, -0.48], [-0.01, -0.12, -1.25]]}, {"site": "O3", "mean": -1.32, "tensor": [[-1.42, -0.6, 0.09], [-0.46, -1.49, 0.34], [0.17, 0.22, -1.07]]}, {"site": "O4", "mean": -1.66, "tensor": [[-1.76, 0.14, -0.47], [0.17, -0.96, -0.22], [-0.05, -0.35, -2.25]]}], "infrared_active_frequencies_cm-1": [80, 112, 121, 132, 152, 169, 179, 191, 218, 236, 249, 271, 289, 294, 339, 351, 371, 377, 463, 481, 533, 540, 567, 578, 601, 622, 645, 658, 911, 922, 980, 999, 1024, 1046, 1105, 1134, 1188, 1208, 3324, 3337], "permittivity_that_each_adds": [0.0, 0.0, 0.03, 0.25, 0.03, 0.0, 0.02, 0.13, 0.02, 0.0, 0.07, 0.05, 0.24, 0.07, 0.11, 0.01, 0.01, 0.18, 0.07, 0.01, 0.01, 0.03, 0.09, 0.05, 0.03, 0.01, 0.02, 0.05, 0.01, 0.01, 0.23, 0.0, 0.07, 0.15, 0.05, 0.01, 0.01, 0.01, 0.04, 0.0], "other_optical_frequencies_cm-1": [102, 111, 128, 134, 148, 158, 159, 164, 173, 179, 209, 215, 230, 270, 304, 318, 332, 355, 370, 378, 467, 468, 542, 546, 573, 578, 599, 607, 652, 694, 917, 927, 974, 987, 1019, 1045, 1088, 1094, 1188, 1192, 3316, 3341], "highest_polar_longitudinal_frequency_cm-1": 3365}, "structure": {"cell": {"a": 16.051, "c": 6.656}, "sites": [["Cu", "18f", 0.0111, 0.2625, 0.1769], ["H", "18f", 0.0239, 0.8574, 0.2943], ["P", "18f", 0.0655, 0.4997, 0.2494], ["O", "18f", 0.0091, 0.6057, 0.7205], ["O", "18f", 0.025, 0.5658, 0.3095], ["O", "18f", 0.0464, 0.1788, 0.7263], ["O", "18f", 0.085, 0.234, 0.3632]], "relaxed_in": "r²SCAN", "starting_structure": "a measured one from the Crystallography Open Database"}, "ground_state": {"method": "r²SCAN", "program": "dft", "energy_above_hull_meV_per_atom": 0, "magnetic_order": "antiferromagnetic"}, "notes_on_the_results": {"notes": ["Of the 2.18 that the ions add to the mean permittivity, 0.25 comes from the vibration at 132 cm⁻¹ (kinetic energy 53% Cu and 39% O), 0.24 from that at 289 cm⁻¹ (48% Cu and 44% O) and 0.23 from that at 980 cm⁻¹ (66% O and 32% P). The polar vibrations' mean frequency, weighted by what each adds and taken over inverse squares, is 267 cm⁻¹. That leaves out those under 132 cm⁻¹, which together add only 0.03.", "The lowest optical vibration's kinetic energy is 55% O, 24% P and 21% Cu, and the highest one's 94% H.", "The structure's symmetry forbids piezoelectricity.", "For comparison, the crystal was relaxed again and calculated wholly in PBEsol, with a U of 7 eV on Cu. Its volume there is 0.6% smaller. Its gap on the k-mesh is then 2.12 eV. That gives a mean electronic permittivity of 3.04 and a static one of 5.55, with the lowest vibration at 82 cm⁻¹. That relaxation, and any run in PBEsol with phonons or Berry phases, count in this record's times, but not in its values.", "The remaining notes are on the crystal's structure and ground state.", "Without a U, the gap in r²SCAN of a compound with moments on an open d shell can be several times too narrow."]}, "run_times": {"this_property": ["r²SCAN finite-difference Γ-point phonons with their ground state (84 atoms, 3×3×3 k-mesh, spin-polarised): 2.3 h on 16 vCPUs (Intel Xeon).", "r²SCAN single point with Berry-phase polarisation, 43 runs (84 atoms, 3×3×3 k-mesh, spin-polarised): 18 s to 5.7 min each on 16 vCPUs, summing to 2.1 h.", "HSE06 single point (84 atoms, 2×2×2 k-mesh, spin-polarised): 73 s on 16 vCPUs (AMD EPYC).", "HSE06 DFPT permittivity and Born charges with their ground state (84 atoms, 2×2×2 k-mesh, further k-points of its own for the field's response, spin-polarised): 41 min on 32 vCPUs (Intel Xeon).", "PBEsol+U single point, 3 runs (84 atoms, spin-polarised): from 20 s (54 k-points) to 33 s (3×3×3 k-mesh) on 16 vCPUs, summing to 82 s.", "PBEsol+U search for the lowest filling of the orbitals (84 atoms, 4 k-points, spin-polarised, light settings): 1.9 min on 4 vCPUs (Intel Xeon).", "PBEsol+U relaxation (84 atoms, 3×3×3 k-mesh, spin-polarised, 8 steps): 71 s on 16 vCPUs (Intel Xeon).", "PBEsol+U single point with band energies, 2 runs (84 atoms, 54 k-points, spin-polarised): 37 s (bands at 15 k-points) and 94 s (bands at 23 k-points) on 16 vCPUs.", "PBEsol+U DFPT Γ-point phonons, permittivity and Born charges with their ground state (84 atoms, 3×3×3 k-mesh, further k-points of its own for the field's response, spin-polarised): 17 min on 16 vCPUs (AMD EPYC).", "Together these used 99 vCPU-hours."]}}